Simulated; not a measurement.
{"material": "Na on AlGaAs₂(001)", "family": "semiconductors under one contact", "design": {"semiconductor": "AlGaAs2", "face": "(001)", "contact": "Na"}, "name": "Na on AlGaAs₂(001)", "semiconductor": "AlGaAs2", "semiconductor_face": "(001)", "contact": "Na", "contact_structure": "bcc", "contact_space_group": "Im-3m", "spin": "none, so any magnetic order is left out", "terminating_element": null, "segregated_element": null, "method": "Periodic cells of alternating semiconductor and contact, each with two interfaces and its own orientation of the contact, which takes the strain. The learned potential PET-MAD chose each cell's endings and arrangement. Our DFT code then relaxed all but the semiconductor's middle in r²SCAN (PAW, 480 eV). A barrier joins r²SCAN's Fermi level to the bulk's HSE06 band edges through the electrostatic potential in that middle, with spin–orbit coupling in the valence edge. It and the interface energy are means of the cell's two interfaces. The interface energy is against the bulk semiconductor and the strained contact, whose strain energy is the learned potential's, at the chemical potentials given, which are in the middle of any range that is left free, and against the pure element for any added atoms. That with no reservoir has each cell at the potentials that favour it least, of those that the two crystals allow with the difference between the two mixed elements held as given. A relaxation has settled once its forces are under 0.12 eV/Å and the next step promises under 0.03 eV, or once they are under 0.35 eV/Å and two steps have gained under 0.03 eV.", "check_against_measurements": {"summary": "The calculated electron barriers were compared with 84 published values, for cleanly laid metals and a few silicides on 16 semiconductors, and their difference between two semiconductors under one contact was 0.42 eV off (root mean square), or 0.38 eV without two partly finished cases. Diamond, SiC, GaN and ZnO were then set aside, as their barriers had been 0.6 to 1.2 eV off in separate checks of changing the contact, and on the other eleven it was 0.30 eV off, against 0.58 eV for predicting none, with barriers that were 0.16 eV too low on average, and nearly 0.4 eV on ZnS, ZnTe and CdTe. The difference between two contacts on one III–V crystal was worse than predicting none, and so was that between two nitrides or other such compounds on Si or Ge. On Ge, counting a later comparison, six of the seven contacts that were calculated under 0.35 eV measure 0.49 to 0.60. The ordered alloys, InAs, GaSb, AlSb, AlP, BP, BAs, BeTe, CdSe, the polar faces of CdS, compound contacts on any of these but Si and Ge, hole barriers, interface energies and the effect of changing the face are unchecked.", "properties": {"electron barrier": {"bar": "missed, with an error in a change of 0.42 eV, against a bar of 0.40 and 1.50 for predicting no change, once two partly finished cases are counted", "least_change_taken_as_resolved": "0.45 eV"}}, "failed": {"a barrier's change between two contacts on one III–V crystal": "an error in a change of 0.22 eV, against a bar of 0.40 and 0.17 for predicting no change", "a barrier's change between two nitrides or other such compounds on Si or Ge": "an error in a change of 0.36 eV, against a bar of 0.40 and 0.26 for predicting no change"}}, "notes": ["arsenic's chemical potential is against its layers as r²SCAN relaxed them, which lie much further apart than in grey arsenic", "every interface is clean and at 0 K; the search lets the outer 3 to 4 Å of each crystal mix, which for a reactive metal can take up most or all of the contact, as that may be only 11 Å thick", "the search is short and can miss the lowest arrangement, and the barriers have no image lowering or band bending", "the k-mesh is shifted to leave out the zone's centre, so states at a band's very edge aren't sampled; a negative barrier means that the Fermi level lies in the band, and its size is rough", "VASP supplied the band edges' small steps from the k-mesh to the true extrema, and the spin–orbit shift", "the two mixed elements' chemical potentials differ as the energies of formation of AlAs and GaAs do, or as nearly as the contact allows", "AlGaAs₂ is an ordered crystal, which stands for the alloy with equal parts", "a parent compound's calculated gap is 0.2 to 0.4 eV too narrow, so this crystal's is probably narrower than the real alloy's"], "caution": "Some of these results are doubtful; see the notes after them.", "electron_barrier_eV": 0.97, "hole_barrier_eV": 0.77, "hse06_band_gap_eV": 1.74, "interface_energy_J_per_m2": -0.59, "interface_energy_with_no_reservoir_J_per_m2": -0.3, "values_are": "means over the cells", "cells_without_a_result": 0, "barrier_standard_error_eV": 0.11, "barrier_standard_error_is": "from the difference between a cell's two interfaces", "chemical_potentials_against_the_elements_eV": {"Al": -0.79, "Ga": -0.45, "As": -0.45, "Na": 0.0}, "cells": [{"contact_face": "(100)", "contact_strains_percent": [-4.9, -4.9], "area_angstrom2": 64.5, "formula": "Al15As35Ga15Na26", "electron_barrier_eV": 1.05, "hole_barrier_eV": 0.69, "interface_energy_J_per_m2": -0.65, "rough_electron_barriers_at_the_semiconductors_upper_and_lower_faces_from_the_field_in_its_middle_eV": [0.68, 1.41], "depth_of_the_deepest_atom_whose_bonding_differs_from_the_bulks_angstrom": 4.2, "k_mesh": [4, 4, 1], "largest_force_eV_per_angstrom": 0.045, "relaxation_settled": true, "thickest_mixed_layer_angstrom": 4.2, "contact_atoms": 26, "contact_atoms_over_3.6_angstrom_from_the_semiconductors": 6, "structure_from_the_learned_potential": {"lattice_angstrom": [[8.029, 0.0, 0.0], [0.0, 8.029, 0.0], [-1.846, -2.016, 35.76]], "species": ["Na", "Na", "Na", "Na", "As", "As", "Al", "Na", "Na", "As", "Na", "As", "Al", "Al", "Na", "Na", "As", "As", "As", "As", "Ga", "Ga", "Ga", "Ga", "As", "As", "As", "As", "Al", "Al", "Al", "Al", "As", "As", "As", "As", "Ga", "Ga", "Ga", "Ga", "As", "As", "As", "As", "Al", "Al", "Al", "Al", "As", "As", "As", "As", "Ga", "Ga", "Ga", "Ga", "As", "As", "As", "As", "Al", "Al", "Al", "Al", "As", "As", "As", "As", "Ga", "Ga", "Ga", "Na", "Na", "Na", "Na", "As", "As", "As", "Na", "Na", "Na", "Na", "Na", "Na", "Na", "Na", "Na", "Na", "Na", "Na", "Na"], "cartesian_positions_angstrom": [[0.959, 4.076, -14.342], [0.824, 0.024, -13.891], [5.658, 6.263, -13.429], [5.645, 1.755, -13.461], [2.746, 2.009, -13.307], [2.762, 6.074, -13.23], [3.711, 4.025, -12.545], [3.798, 0.053, -11.442], [0.576, 5.875, -11.399], [6.001, 4.015, -11.484], [0.565, 2.18, -11.434], [6.64, 0.01, -11.406], [6.038, 6.065, -9.882], [6.044, 1.975, -9.876], [1.87, 8.027, -9.14], [2.07, 4.024, -9.207], [8.034, 5.964, -8.513], [3.969, 1.956, -8.641], [0.015, 2.069, -8.515], [3.968, 6.078, -8.638], [7.935, 0.001, -7.091], [7.984, 4.014, -7.03], [4.12, 4.018, -7.169], [4.077, 8.032, -7.112], [6.004, 0.002, -5.63], [6.011, 4.014, -5.629], [1.998, 0.0, -5.694], [2.056, 4.015, -5.693], [6.022, 6.022, -4.256], [6.022, 2.007, -4.256], [2.007, 6.022, -4.256], [2.007, 2.007, -4.256], [0.0, 6.022, -2.844], [0.0, 2.007, -2.844], [4.015, 6.022, -2.844], [4.015, 2.007, -2.844], [0.0, 0.0, -1.422], [0.0, 4.015, -1.422], [4.015, 0.0, -1.422], [4.015, 4.015, -1.422], [6.022, 0.0, 0.0], [6.022, 4.015, 0.0], [2.007, 0.0, 0.0], [2.007, 4.015, 0.0], [6.022, 6.022, 1.411], [6.022, 2.007, 1.411], [2.007, 6.022, 1.411], [2.007, 2.007, 1.411], [0.0, 6.022, 2.822], [0.0, 2.007, 2.822], [4.015, 6.022, 2.822], [4.015, 2.007, 2.822], [0.0, 0.0, 4.245], [0.0, 4.015, 4.245], [4.015, 0.0, 4.245], [4.015, 4.015, 4.245], [6.023, -0.006, 5.687], [6.035, 4.01, 5.661], [2.007, -0.003, 5.691], [1.997, 4.013, 5.67], [6.107, 2.02, 7.072], [1.916, 2.022, 7.081], [6.11, 5.998, 7.078], [1.916, 6.004, 7.088], [4.02, 2.116, 8.458], [4.022, 5.887, 8.461], [8.016, 1.893, 8.598], [8.018, 6.129, 8.615], [4.059, 8.017, 9.564], [8.022, 4.003, 9.904], [4.031, 4.0, 10.182], [1.827, 1.5, 10.625], [1.832, 6.483, 10.662], [6.268, 6.517, 10.78], [6.297, 1.464, 10.781], [1.962, 3.981, 11.609], [6.069, 3.991, 11.634], [3.986, 8.009, 11.954], [4.018, 2.53, 13.101], [3.986, 5.47, 13.135], [0.043, 4.179, 13.708], [1.554, 0.118, 14.034], [5.782, 0.02, 14.443], [3.092, 2.267, 16.708], [3.091, 6.09, 16.722], [7.506, 2.178, 16.856], [7.572, 6.132, 16.866], [1.393, 4.243, 19.67], [1.413, 0.157, 19.6], [5.259, 4.191, 18.877], [5.233, 0.098, 18.761]]}, "structure_relaxed_in_r2scan": {"lattice_angstrom": [[8.029, 0.0, 0.0], [0.0, 8.029, 0.0], [-1.91, -1.965, 35.766]], "species": ["Na", "Na", "Na", "Na", "As", "As", "Al", "Na", "Na", "As", "Na", "As", "Al", "Al", "Na", "Na", "As", "As", "As", "As", "Ga", "Ga", "Ga", "Ga", "As", "As", "As", "As", "Al", "Al", "Al", "Al", "As", "As", "As", "As", "Ga", "Ga", "Ga", "Ga", "As", "As", "As", "As", "Al", "Al", "Al", "Al", "As", "As", "As", "As", "Ga", "Ga", "Ga", "Ga", "As", "As", "As", "As", "Al", "Al", "Al", "Al", "As", "As", "As", "As", "Ga", "Ga", "Ga", "Na", "Na", "Na", "Na", "As", "As", "As", "Na", "Na", "Na", "Na", "Na", "Na", "Na", "Na", "Na", "Na", "Na", "Na", "Na"], "cartesian_positions_angstrom": [[0.943, 4.058, -14.361], [0.82, 0.02, -13.958], [5.663, 6.263, -13.465], [5.65, 1.77, -13.475], [2.746, 2.009, -13.296], [2.75, 6.072, -13.264], [3.701, 4.031, -12.543], [3.768, 0.039, -11.431], [0.578, 5.892, -11.415], [5.999, 4.02, -11.472], [0.578, 2.164, -11.425], [6.61, 0.011, -11.397], [6.032, 6.067, -9.889], [6.036, 1.977, -9.884], [1.873, 8.03, -9.13], [2.077, 4.02, -9.226], [8.038, 5.965, -8.521], [3.965, 1.955, -8.632], [0.014, 2.072, -8.521], [3.965, 6.08, -8.631], [7.932, 0.003, -7.099], [7.99, 4.017, -7.031], [4.117, 4.018, -7.169], [4.075, 8.032, -7.107], [6.006, 0.001, -5.631], [6.011, 4.015, -5.633], [1.994, 0.001, -5.701], [2.058, 4.015, -5.695], [6.022, 6.022, -4.256], [6.022, 2.007, -4.256], [2.007, 6.022, -4.256], [2.007, 2.007, -4.256], [0.0, 6.022, -2.844], [0.0, 2.007, -2.844], [4.015, 6.022, -2.844], [4.015, 2.007, -2.844], [0.0, 0.0, -1.422], [0.0, 4.015, -1.422], [4.015, 0.0, -1.422], [4.015, 4.015, -1.422], [6.022, 0.0, 0.0], [6.022, 4.015, 0.0], [2.007, 0.0, 0.0], [2.007, 4.015, 0.0], [6.022, 6.022, 1.411], [6.022, 2.007, 1.411], [2.007, 6.022, 1.411], [2.007, 2.007, 1.411], [0.0, 6.022, 2.822], [0.0, 2.007, 2.822], [4.015, 6.022, 2.822], [4.015, 2.007, 2.822], [0.0, 0.0, 4.245], [0.0, 4.015, 4.245], [4.015, 0.0, 4.245], [4.015, 4.015, 4.245], [6.019, -0.003, 5.682], [6.031, 4.014, 5.659], [2.008, -0.002, 5.688], [1.997, 4.014, 5.666], [6.099, 2.021, 7.079], [1.913, 2.02, 7.09], [6.104, 6.005, 7.084], [1.913, 6.006, 7.094], [4.016, 2.128, 8.449], [4.017, 5.891, 8.451], [8.008, 1.893, 8.595], [8.013, 6.132, 8.607], [4.106, 8.025, 9.58], [8.012, 4.006, 9.902], [4.03, 4.008, 10.165], [1.81, 1.478, 10.65], [1.81, 6.52, 10.688], [6.343, 6.544, 10.853], [6.374, 1.447, 10.862], [1.958, 3.991, 11.559], [6.059, 3.998, 11.605], [4.019, 8.018, 11.956], [3.975, 2.531, 13.121], [3.95, 5.487, 13.153], [0.066, 4.173, 13.692], [1.518, 0.1, 14.06], [5.834, 0.017, 14.405], [3.102, 2.241, 16.743], [3.104, 6.095, 16.736], [7.535, 2.144, 16.856], [7.599, 6.15, 16.864], [1.416, 4.202, 19.651], [1.38, 0.135, 19.612], [5.263, 4.196, 18.884], [5.241, 0.094, 18.759]]}}, {"contact_face": "(100)", "contact_strains_percent": [-4.9, -4.9], "area_angstrom2": 80.6, "formula": "Al20As48Ga20Na27", "electron_barrier_eV": 0.94, "hole_barrier_eV": 0.8, "interface_energy_J_per_m2": -0.64, "rough_electron_barriers_at_the_semiconductors_upper_and_lower_faces_from_the_field_in_its_middle_eV": [0.8, 1.07], "k_mesh": [4, 4, 1], "largest_force_eV_per_angstrom": 0.067, "relaxation_settled": true, "thickest_mixed_layer_angstrom": 3.6, "contact_atoms": 27, "contact_atoms_over_3.6_angstrom_from_the_semiconductors": 1, "structure_from_the_learned_potential": {"lattice_angstrom": [[4.015, 8.029, 0.0], [-8.029, 4.015, 0.0], [2.149, -0.582, 35.265]], "species": ["As", "As", "Na", "Na", "Na", "Na", "Na", "Na", "Na", "Na", "As", "As", "As", "As", "As", "Al", "Al", "Al", "Al", "Al", "As", "As", "As", "As", "As", "Ga", "Ga", "Ga", "Ga", "Ga", "As", "As", "As", "As", "As", "Al", "Al", "Al", "Al", "Al", "As", "As", "As", "As", "As", "Ga", "Ga", "Ga", "Ga", "Ga", "As", "As", "As", "As", "As", "Al", "Al", "Al", "Al", "Al", "As", "As", "As", "As", "As", "Ga", "Ga", "Ga", "Ga", "Ga", "As", "As", "As", "As", "As", "Al", "Al", "Al", "Al", "Al", "As", "As", "As", "As", "As", "Ga", "Ga", "Ga", "Ga", "Ga", "As", "As", "As", "As", "As", "Na", "Na", "Na", "Na", "Na", "As", "Na", "Na", "Na", "Na", "Na", "Na", "Na", "Na", "Na", "Na", "Na", "Na", "Na", "Na"], "cartesian_positions_angstrom": [[-0.094, 6.008, -15.648], [-3.431, 9.574, -15.866], [1.954, 7.747, -14.316], [-6.359, 4.028, -14.587], [-1.821, 7.809, -14.149], [0.025, 5.62, -12.588], [-3.764, 9.794, -12.425], [-4.096, 2.428, -12.45], [-0.029, 2.141, -12.196], [-4.048, 5.837, -12.201], [-5.82, 8.012, -11.533], [-6.283, 4.024, -11.516], [-2.007, 4.014, -11.494], [1.313, 8.044, -11.352], [-1.316, 8.035, -11.281], [1.951, 5.937, -9.979], [-6.032, 6.025, -9.978], [-1.95, 10.147, -9.907], [-1.87, 5.928, -9.91], [-2.142, 2.102, -9.914], [-4.028, 10.038, -8.592], [-3.983, 6.032, -8.583], [-0.039, 2.004, -8.575], [-4.044, 2.082, -8.41], [0.051, 5.952, -8.431], [-4.014, 12.041, -7.14], [-4.019, 8.035, -7.143], [-4.009, 4.093, -7.048], [0.0, 8.024, -7.074], [0.002, 3.952, -7.052], [-6.04, 4.029, -5.671], [2.029, 4.0, -5.67], [2.023, 8.03, -5.676], [-2.004, 4.018, -5.643], [-2.025, 8.028, -5.68], [-2.007, 10.037, -4.256], [-6.022, 6.022, -4.256], [2.007, 6.022, -4.256], [-2.007, 2.007, -4.256], [-2.007, 6.022, -4.256], [0.0, 10.037, -2.844], [-4.015, 6.022, -2.844], [-4.015, 10.037, -2.844], [0.0, 2.007, -2.844], [0.0, 6.022, -2.844], [-4.015, 4.015, -1.422], [-4.015, 8.029, -1.422], [0.0, 0.0, -1.422], [0.0, 4.015, -1.422], [0.0, 8.029, -1.422], [-6.022, 4.015, 0.0], [2.007, 4.015, 0.0], [2.007, 8.029, 0.0], [-2.007, 4.015, 0.0], [-2.007, 8.029, 0.0], [-2.007, 10.037, 1.411], [-6.022, 6.022, 1.411], [2.007, 6.022, 1.411], [-2.007, 2.007, 1.411], [-2.007, 6.022, 1.411], [0.0, 10.037, 2.822], [-4.015, 6.022, 2.822], [-4.015, 10.037, 2.822], [0.0, 2.007, 2.822], [0.0, 6.022, 2.822], [-4.015, 4.015, 4.245], [-4.015, 8.029, 4.245], [0.0, 0.0, 4.245], [0.0, 4.015, 4.245], [0.0, 8.029, 4.245], [-6.033, 3.985, 5.682], [2.01, 4.01, 5.655], [2.02, 8.048, 5.68], [-2.007, 4.002, 5.685], [-2.007, 8.041, 5.683], [-6.097, 6.013, 7.036], [2.087, 6.019, 7.042], [-2.003, 6.026, 7.06], [-2.021, 2.011, 7.125], [-2.005, 10.024, 7.136], [-4.081, 5.96, 8.402], [0.073, 6.025, 8.414], [-0.016, 2.048, 8.549], [-0.003, 10.011, 8.591], [-4.006, 10.018, 8.581], [-4.229, 7.886, 9.867], [0.236, 7.927, 9.925], [-4.11, 4.053, 9.954], [0.084, 4.118, 9.934], [0.006, 0.055, 9.992], [-2.013, 7.234, 11.189], [-1.996, 4.625, 11.361], [-6.052, 3.894, 11.516], [1.986, 4.045, 11.526], [2.054, 8.238, 11.586], [-4.007, 9.952, 12.009], [-0.232, 9.871, 12.196], [0.371, 6.119, 12.619], [-4.402, 5.948, 12.392], [0.097, 2.096, 12.319], [-2.115, 7.886, 13.61], [-2.255, 11.236, 14.426], [-2.096, 4.97, 14.643], [1.652, 8.4, 14.586], [-5.007, 8.148, 14.454], [4.417, 6.167, 17.982], [-0.023, 2.064, 16.636], [-4.963, 6.772, 18.051], [1.117, 5.44, 16.885], [-1.5, 8.129, 16.451], [-3.991, 3.096, 17.47], [0.33, 3.243, 20.492], [-1.419, 5.832, 18.889], [-3.667, 7.807, 20.73], [1.544, 8.316, 18.602]]}, "structure_relaxed_in_r2scan": {"lattice_angstrom": [[4.015, 8.029, 0.0], [-8.029, 4.015, 0.0], [2.192, -0.554, 35.283]], "species": ["As", "As", "Na", "Na", "Na", "Na", "Na", "Na", "Na", "Na", "As", "As", "As", "As", "As", "Al", "Al", "Al", "Al", "Al", "As", "As", "As", "As", "As", "Ga", "Ga", "Ga", "Ga", "Ga", "As", "As", "As", "As", "As", "Al", "Al", "Al", "Al", "Al", "As", "As", "As", "As", "As", "Ga", "Ga", "Ga", "Ga", "Ga", "As", "As", "As", "As", "As", "Al", "Al", "Al", "Al", "Al", "As", "As", "As", "As", "As", "Ga", "Ga", "Ga", "Ga", "Ga", "As", "As", "As", "As", "As", "Al", "Al", "Al", "Al", "Al", "As", "As", "As", "As", "As", "Ga", "Ga", "Ga", "Ga", "Ga", "As", "As", "As", "As", "As", "Na", "Na", "Na", "Na", "Na", "As", "Na", "Na", "Na", "Na", "Na", "Na", "Na", "Na", "Na", "Na", "Na", "Na", "Na", "Na"], "cartesian_positions_angstrom": [[-0.104, 6.011, -15.632], [-3.437, 9.544, -15.857], [1.963, 7.832, -14.344], [-6.358, 3.999, -14.592], [-1.803, 7.812, -14.147], [0.027, 5.611, -12.613], [-3.766, 9.79, -12.464], [-4.084, 2.416, -12.528], [-0.023, 2.139, -12.27], [-4.056, 5.824, -12.281], [-5.81, 8.007, -11.499], [-6.282, 4.016, -11.479], [-2.011, 4.01, -11.45], [1.316, 8.04, -11.323], [-1.325, 8.032, -11.255], [1.95, 5.929, -9.969], [-6.029, 6.024, -9.979], [-1.945, 10.145, -9.901], [-1.878, 5.92, -9.901], [-2.144, 2.095, -9.906], [-4.027, 10.036, -8.578], [-3.987, 6.03, -8.568], [-0.036, 1.998, -8.567], [-4.043, 2.074, -8.396], [0.046, 5.956, -8.422], [-4.013, 12.037, -7.139], [-4.024, 8.034, -7.14], [-4.008, 4.088, -7.048], [-0.001, 8.022, -7.073], [0.0, 3.949, -7.059], [-6.04, 4.028, -5.667], [2.023, 4.001, -5.666], [2.024, 8.03, -5.674], [-2.002, 4.017, -5.64], [-2.027, 8.028, -5.677], [-2.007, 10.037, -4.256], [-6.022, 6.022, -4.256], [2.007, 6.022, -4.256], [-2.007, 2.007, -4.256], [-2.007, 6.022, -4.256], [0.0, 10.037, -2.844], [-4.015, 6.022, -2.844], [-4.015, 10.037, -2.844], [0.0, 2.007, -2.844], [0.0, 6.022, -2.844], [-4.015, 4.015, -1.422], [-4.015, 8.029, -1.422], [0.0, 0.0, -1.422], [0.0, 4.015, -1.422], [0.0, 8.029, -1.422], [-6.022, 4.015, 0.0], [2.007, 4.015, 0.0], [2.007, 8.029, 0.0], [-2.007, 4.015, 0.0], [-2.007, 8.029, 0.0], [-2.007, 10.037, 1.411], [-6.022, 6.022, 1.411], [2.007, 6.022, 1.411], [-2.007, 2.007, 1.411], [-2.007, 6.022, 1.411], [0.0, 10.037, 2.822], [-4.015, 6.022, 2.822], [-4.015, 10.037, 2.822], [0.0, 2.007, 2.822], [0.0, 6.022, 2.822], [-4.015, 4.015, 4.245], [-4.015, 8.029, 4.245], [0.0, 0.0, 4.245], [0.0, 4.015, 4.245], [0.0, 8.029, 4.245], [-6.035, 3.983, 5.67], [2.009, 4.009, 5.647], [2.018, 8.042, 5.67], [-2.008, 4.002, 5.675], [-2.008, 8.046, 5.675], [-6.097, 6.011, 7.038], [2.084, 6.014, 7.047], [-2.002, 6.027, 7.058], [-2.021, 2.005, 7.12], [-2.006, 10.029, 7.138], [-4.075, 5.958, 8.383], [0.066, 6.026, 8.402], [-0.019, 2.044, 8.533], [0.001, 10.019, 8.574], [-4.008, 10.021, 8.566], [-4.216, 7.88, 9.851], [0.225, 7.934, 9.915], [-4.1, 4.064, 9.945], [0.078, 4.115, 9.92], [0.001, 0.053, 9.985], [-2.016, 7.248, 11.171], [-1.993, 4.634, 11.335], [-6.052, 3.892, 11.468], [1.988, 4.038, 11.476], [2.052, 8.236, 11.547], [-3.999, 9.934, 12.028], [-0.249, 9.855, 12.228], [0.385, 6.11, 12.646], [-4.409, 5.936, 12.452], [0.086, 2.105, 12.379], [-2.146, 7.874, 13.572], [-2.302, 11.241, 14.467], [-2.069, 4.949, 14.655], [1.704, 8.371, 14.574], [-5.03, 8.14, 14.489], [4.453, 6.198, 18.019], [-0.07, 2.087, 16.618], [-5.087, 6.712, 18.161], [1.21, 5.466, 16.91], [-1.451, 8.155, 16.445], [-3.999, 3.131, 17.476], [0.344, 3.257, 20.453], [-1.379, 5.838, 18.913], [-3.636, 7.813, 20.727], [1.591, 8.364, 18.632]]}}, {"contact_face": "(110)", "contact_strains_percent": [-4.0, -4.9], "area_angstrom2": 80.6, "formula": "Al20As47Ga19Na34", "electron_barrier_eV": 0.77, "hole_barrier_eV": 0.97, "interface_energy_J_per_m2": -0.54, "rough_electron_barriers_at_the_semiconductors_upper_and_lower_faces_from_the_field_in_its_middle_eV": [0.61, 0.93], "k_mesh": [6, 2, 1], "largest_force_eV_per_angstrom": 0.07, "relaxation_settled": true, "thickest_mixed_layer_angstrom": 3.6, "contact_atoms": 34, "contact_atoms_over_3.6_angstrom_from_the_semiconductors": 8, "structure_from_the_learned_potential": {"lattice_angstrom": [[4.015, 4.015, 0.0], [-12.044, 8.029, 0.0], [0.383, -5.118, 37.316]], "species": ["As", "Na", "As", "Na", "Na", "Na", "Na", "Na", "Na", "As", "As", "As", "As", "As", "Al", "Al", "Al", "Al", "Al", "As", "As", "As", "As", "As", "Ga", "Ga", "Ga", "Ga", "Ga", "As", "As", "As", "As", "As", "Al", "Al", "Al", "Al", "Al", "As", "As", "As", "As", "As", "Ga", "Ga", "Ga", "Ga", "Ga", "As", "As", "As", "As", "As", "Al", "Al", "Al", "Al", "Al", "As", "As", "As", "As", "As", "Ga", "Ga", "Ga", "Ga", "Ga", "As", "As", "As", "As", "As", "Al", "Al", "Al", "Al", "Al", "As", "As", "As", "As", "As", "Ga", "Ga", "Na", "Ga", "Ga", "Na", "Na", "Na", "Na", "As", "Na", "As", "As", "As", "As", "Na", "Na", "Na", "Na", "Na", "Na", "Na", "Na", "Na", "Na", "Na", "Na", "Na", "Na", "Na", "Na", "Na", "Na", "Na", "Na", "Na"], "cartesian_positions_angstrom": [[-4.013, 4.812, -15.623], [-1.782, 3.445, -14.236], [1.914, 4.042, -13.872], [-2.345, 7.261, -14.477], [-7.808, 6.421, -12.763], [0.033, 2.263, -11.942], [-7.863, 10.152, -12.458], [-4.413, 5.416, -12.721], [-0.025, 5.764, -12.211], [-9.773, 8.053, -11.576], [2.242, 4.052, -11.327], [-2.267, 4.014, -11.446], [-5.363, 8.013, -11.419], [-2.746, 8.001, -11.392], [-9.905, 9.955, -9.982], [-2.078, 2.096, -9.905], [-5.838, 10.128, -10.002], [-2.22, 5.944, -9.935], [-6.044, 6.029, -9.901], [-7.909, 10.051, -8.584], [0.036, 2.008, -8.592], [-0.11, 6.025, -8.563], [-7.997, 6.094, -8.449], [-4.097, 5.959, -8.425], [-0.002, 4.004, -7.133], [0.023, 0.017, -7.136], [-8.001, 8.103, -7.067], [-4.046, 3.951, -7.047], [-4.029, 8.038, -7.087], [-10.031, 8.045, -5.676], [-2.036, 8.018, -5.647], [-6.013, 8.043, -5.647], [2.018, 4.016, -5.7], [-2.003, 3.998, -5.675], [-6.022, 10.037, -4.256], [-2.007, 6.022, -4.256], [-6.022, 6.022, -4.256], [-10.037, 10.037, -4.256], [-2.007, 2.007, -4.256], [-8.029, 6.022, -2.844], [0.0, 6.022, -2.844], [-4.015, 6.022, -2.844], [-8.029, 10.037, -2.844], [0.0, 2.007, -2.844], [-8.029, 8.029, -1.422], [-4.015, 4.015, -1.422], [-4.015, 8.029, -1.422], [0.0, 0.0, -1.422], [0.0, 4.015, -1.422], [-10.037, 8.029, 0.0], [-2.007, 8.029, 0.0], [-6.022, 8.029, 0.0], [2.007, 4.015, 0.0], [-2.007, 4.015, 0.0], [-6.022, 10.037, 1.411], [-2.007, 6.022, 1.411], [-6.022, 6.022, 1.411], [-10.037, 10.037, 1.411], [-2.007, 2.007, 1.411], [-8.029, 6.022, 2.822], [0.0, 6.022, 2.822], [-4.015, 6.022, 2.822], [-8.029, 10.037, 2.822], [0.0, 2.007, 2.822], [-8.029, 8.029, 4.245], [-4.015, 4.015, 4.245], [-4.015, 8.029, 4.245], [0.0, 0.0, 4.245], [0.0, 4.015, 4.245], [-10.032, 8.064, 5.684], [-2.001, 7.996, 5.664], [-6.02, 8.055, 5.707], [2.015, 3.991, 5.662], [-2.025, 3.996, 5.678], [-6.087, 5.99, 7.028], [-1.982, 1.968, 7.045], [-1.985, 6.002, 7.072], [-6.085, 10.105, 7.123], [-9.938, 10.054, 7.135], [-0.004, 1.899, 8.43], [-4.069, 6.051, 8.474], [-8.034, 6.059, 8.544], [-7.969, 10.151, 8.708], [0.022, 5.838, 8.59], [-3.567, 3.963, 9.6], [-7.265, 8.06, 9.831], [2.819, 4.218, 10.403], [-4.702, 8.149, 9.912], [-0.262, 3.615, 10.06], [-10.159, 8.744, 10.193], [-2.156, 6.615, 10.518], [-6.038, 9.892, 11.798], [-5.753, 5.856, 11.252], [-2.228, 4.0, 11.564], [0.272, 5.715, 12.291], [-3.731, 8.123, 12.273], [-8.207, 8.04, 12.37], [0.89, 2.954, 12.276], [-8.747, 10.45, 12.815], [-1.443, 3.308, 14.32], [-6.068, 3.114, 14.358], [-5.573, 6.847, 14.105], [-8.477, 5.886, 14.583], [-8.106, 9.346, 15.503], [-10.9, 8.494, 13.688], [1.84, 3.84, 14.991], [-3.599, 4.899, 16.791], [-6.842, 4.043, 18.074], [-6.148, 7.371, 17.626], [-9.815, 6.967, 17.846], [-7.866, 9.044, 20.006], [0.094, 1.534, 17.196], [-0.111, 5.604, 17.212], [-4.669, 5.811, 20.491], [-8.452, 5.606, 20.994], [-6.516, 7.759, 23.104], [-11.284, 8.645, 21.216], [1.93, 3.646, 19.293], [-1.75, 3.33, 19.698], [-5.164, 2.193, 21.375]]}, "structure_relaxed_in_r2scan": {"lattice_angstrom": [[4.015, 4.015, 0.0], [-12.044, 8.029, 0.0], [0.338, -5.148, 37.408]], "species": ["As", "Na", "As", "Na", "Na", "Na", "Na", "Na", "Na", "As", "As", "As", "As", "As", "Al", "Al", "Al", "Al", "Al", "As", "As", "As", "As", "As", "Ga", "Ga", "Ga", "Ga", "Ga", "As", "As", "As", "As", "As", "Al", "Al", "Al", "Al", "Al", "As", "As", "As", "As", "As", "Ga", "Ga", "Ga", "Ga", "Ga", "As", "As", "As", "As", "As", "Al", "Al", "Al", "Al", "Al", "As", "As", "As", "As", "As", "Ga", "Ga", "Ga", "Ga", "Ga", "As", "As", "As", "As", "As", "Al", "Al", "Al", "Al", "Al", "As", "As", "As", "As", "As", "Ga", "Ga", "Na", "Ga", "Ga", "Na", "Na", "Na", "Na", "As", "Na", "As", "As", "As", "As", "Na", "Na", "Na", "Na", "Na", "Na", "Na", "Na", "Na", "Na", "Na", "Na", "Na", "Na", "Na", "Na", "Na", "Na", "Na", "Na", "Na"], "cartesian_positions_angstrom": [[-4.023, 4.797, -15.55], [-1.735, 3.463, -14.252], [1.864, 4.036, -13.856], [-2.372, 7.284, -14.49], [-7.812, 6.44, -12.882], [0.046, 2.236, -11.996], [-7.862, 10.16, -12.526], [-4.4, 5.409, -12.702], [-0.016, 5.761, -12.244], [-9.765, 8.05, -11.538], [2.277, 4.042, -11.312], [-2.24, 4.005, -11.413], [-5.348, 8.012, -11.374], [-2.752, 8.01, -11.35], [-9.906, 9.944, -9.965], [-2.079, 2.085, -9.893], [-5.839, 10.129, -9.992], [-2.213, 5.941, -9.923], [-6.048, 6.031, -9.89], [-7.909, 10.045, -8.561], [0.035, 2.001, -8.576], [-0.11, 6.024, -8.542], [-7.998, 6.092, -8.432], [-4.096, 5.955, -8.413], [-0.004, 3.999, -7.133], [0.018, 0.01, -7.131], [-8.003, 8.098, -7.058], [-4.043, 3.951, -7.04], [-4.027, 8.035, -7.089], [-10.036, 8.042, -5.67], [-2.034, 8.02, -5.644], [-6.01, 8.04, -5.643], [2.013, 4.016, -5.696], [-1.999, 4.0, -5.67], [-6.022, 10.037, -4.256], [-2.007, 6.022, -4.256], [-6.022, 6.022, -4.256], [-10.037, 10.037, -4.256], [-2.007, 2.007, -4.256], [-8.029, 6.022, -2.844], [0.0, 6.022, -2.844], [-4.015, 6.022, -2.844], [-8.029, 10.037, -2.844], [0.0, 2.007, -2.844], [-8.029, 8.029, -1.422], [-4.015, 4.015, -1.422], [-4.015, 8.029, -1.422], [0.0, 0.0, -1.422], [0.0, 4.015, -1.422], [-10.037, 8.029, 0.0], [-2.007, 8.029, 0.0], [-6.022, 8.029, 0.0], [2.007, 4.015, 0.0], [-2.007, 4.015, 0.0], [-6.022, 10.037, 1.411], [-2.007, 6.022, 1.411], [-6.022, 6.022, 1.411], [-10.037, 10.037, 1.411], [-2.007, 2.007, 1.411], [-8.029, 6.022, 2.822], [0.0, 6.022, 2.822], [-4.015, 6.022, 2.822], [-8.029, 10.037, 2.822], [0.0, 2.007, 2.822], [-8.029, 8.029, 4.245], [-4.015, 4.015, 4.245], [-4.015, 8.029, 4.245], [0.0, 0.0, 4.245], [0.0, 4.015, 4.245], [-10.03, 8.055, 5.671], [-2.001, 8.006, 5.651], [-6.02, 8.058, 5.691], [2.014, 3.982, 5.65], [-2.024, 4.004, 5.664], [-6.077, 5.995, 7.035], [-1.971, 1.972, 7.034], [-1.977, 6.007, 7.065], [-6.081, 10.096, 7.13], [-9.948, 10.046, 7.132], [-0.004, 1.886, 8.413], [-4.051, 6.059, 8.45], [-8.031, 6.054, 8.523], [-7.978, 10.173, 8.681], [0.031, 5.836, 8.54], [-3.568, 3.957, 9.594], [-7.278, 8.065, 9.808], [2.833, 4.299, 10.462], [-4.692, 8.137, 9.901], [-0.237, 3.643, 10.028], [-10.158, 8.811, 10.225], [-2.139, 6.59, 10.55], [-6.048, 9.922, 11.747], [-5.762, 5.825, 11.212], [-2.197, 3.957, 11.526], [0.278, 5.712, 12.412], [-3.767, 8.117, 12.243], [-8.212, 8.038, 12.319], [0.907, 2.914, 12.244], [-8.731, 10.445, 12.788], [-1.478, 3.345, 14.306], [-6.106, 3.126, 14.385], [-5.636, 6.886, 14.06], [-8.535, 5.901, 14.615], [-8.1, 9.396, 15.547], [-10.892, 8.485, 13.743], [1.816, 3.831, 14.963], [-3.613, 4.861, 16.792], [-6.827, 4.014, 18.088], [-6.126, 7.352, 17.576], [-9.767, 6.975, 17.826], [-7.807, 9.061, 19.972], [0.034, 1.486, 17.18], [-0.136, 5.627, 17.186], [-4.676, 5.806, 20.487], [-8.439, 5.632, 21.086], [-6.451, 7.713, 23.118], [-11.27, 8.649, 21.243], [1.84, 3.613, 19.41], [-1.75, 3.374, 19.725], [-5.155, 2.192, 21.335]]}}, {"contact_face": "(211)", "contact_strains_percent": [3.5, -4.9], "area_angstrom2": 64.5, "formula": "Al14As33Ga16Na24", "electron_barrier_eV": 1.11, "hole_barrier_eV": 0.63, "interface_energy_J_per_m2": -0.51, "rough_electron_barriers_at_the_semiconductors_upper_and_lower_faces_from_the_field_in_its_middle_eV": [1.0, 1.23], "depth_of_the_deepest_atom_whose_bonding_differs_from_the_bulks_angstrom": 4.3, "k_mesh": [6, 2, 1], "largest_force_eV_per_angstrom": 0.05, "relaxation_settled": true, "thickest_mixed_layer_angstrom": 3.0, "contact_atoms": 24, "contact_atoms_over_3.6_angstrom_from_the_semiconductors": 3, "structure_from_the_learned_potential": {"lattice_angstrom": [[4.015, 4.015, 0.0], [-8.029, 8.029, 0.0], [-4.232, 6.355, 32.972]], "species": ["As", "Na", "As", "Na", "As", "Na", "Al", "Al", "Na", "Na", "As", "As", "As", "As", "Ga", "Ga", "Ga", "Ga", "As", "As", "As", "As", "Al", "Al", "Al", "Al", "As", "As", "As", "As", "Ga", "Ga", "Ga", "Ga", "As", "As", "As", "As", "Al", "Al", "Al", "Al", "As", "As", "As", "As", "Ga", "Ga", "Ga", "Ga", "As", "As", "As", "As", "Al", "Al", "Al", "Al", "As", "As", "As", "As", "Na", "Ga", "Ga", "Ga", "Ga", "Na", "Na", "Na", "As", "Na", "As", "Na", "Na", "Na", "Na", "Na", "Na", "Na", "Na", "Na", "Na", "Na", "Na", "Na", "Na"], "cartesian_positions_angstrom": [[-1.319, 8.395, -12.114], [-4.211, 10.057, -12.612], [1.329, 3.681, -12.09], [-0.097, 5.952, -11.286], [-6.103, 8.004, -11.715], [2.088, 4.538, -9.411], [-6.026, 6.174, -10.186], [1.812, 1.883, -10.255], [-1.983, 7.644, -9.108], [-1.997, 3.995, -9.216], [-4.088, 10.025, -8.789], [0.023, 6.015, -8.459], [-4.125, 5.968, -8.608], [0.095, 2.087, -8.548], [-4.15, 8.008, -7.186], [-3.929, 12.066, -7.202], [0.1, 4.069, -7.02], [-0.032, 7.973, -7.004], [-2.099, 8.04, -5.684], [-6.041, 8.024, -5.669], [2.114, 4.007, -5.659], [-1.983, 4.016, -5.646], [-2.007, 6.022, -4.256], [-2.007, 10.037, -4.256], [2.007, 2.007, -4.256], [2.007, 6.022, -4.256], [0.0, 6.022, -2.844], [-4.015, 6.022, -2.844], [-4.015, 10.037, -2.844], [0.0, 2.007, -2.844], [0.0, 8.029, -1.422], [-4.015, 8.029, -1.422], [0.0, 0.0, -1.422], [0.0, 4.015, -1.422], [-2.007, 8.029, 0.0], [-6.022, 8.029, 0.0], [2.007, 4.015, 0.0], [-2.007, 4.015, 0.0], [-2.007, 6.022, 1.411], [-2.007, 10.037, 1.411], [2.007, 2.007, 1.411], [2.007, 6.022, 1.411], [0.0, 6.022, 2.822], [-4.015, 6.022, 2.822], [-4.015, 10.037, 2.822], [0.0, 2.007, 2.822], [0.0, 8.029, 4.245], [-4.015, 8.029, 4.245], [0.0, 0.0, 4.245], [0.0, 4.015, 4.245], [-2.004, 8.001, 5.649], [-6.023, 8.012, 5.691], [2.005, 4.019, 5.665], [-2.004, 4.028, 5.702], [1.99, 6.024, 7.086], [-6.036, 10.041, 7.067], [-2.017, 6.045, 7.123], [-2.016, 9.974, 7.065], [-4.058, 5.999, 8.541], [0.015, 5.999, 8.609], [-4.001, 10.064, 8.5], [-0.024, 2.056, 8.592], [2.081, 3.933, 9.53], [-3.272, 4.036, 9.967], [-7.14, 8.117, 9.873], [-4.601, 8.111, 10.007], [-0.664, 3.984, 10.25], [-2.021, 6.745, 10.418], [-2.242, 9.707, 10.942], [1.677, 5.856, 11.935], [-0.323, 8.089, 12.427], [1.489, 2.133, 12.186], [3.885, 3.769, 12.218], [-4.054, 7.208, 12.819], [-1.478, 5.055, 13.0], [-2.685, 9.987, 14.194], [3.038, 4.584, 14.803], [0.114, 7.536, 15.34], [-5.868, 9.282, 16.127], [-0.186, 3.892, 16.007], [-3.308, 6.86, 16.555], [2.194, 5.555, 18.202], [2.497, 8.952, 18.919], [-3.041, 10.4, 18.086], [0.277, 5.058, 21.48], [-4.657, 7.773, 20.621], [-6.731, 10.392, 19.59]]}, "structure_relaxed_in_r2scan": {"lattice_angstrom": [[4.015, 4.015, 0.0], [-8.029, 8.029, 0.0], [-4.204, 6.34, 33.009]], "species": ["As", "Na", "As", "Na", "As", "Na", "Al", "Al", "Na", "Na", "As", "As", "As", "As", "Ga", "Ga", "Ga", "Ga", "As", "As", "As", "As", "Al", "Al", "Al", "Al", "As", "As", "As", "As", "Ga", "Ga", "Ga", "Ga", "As", "As", "As", "As", "Al", "Al", "Al", "Al", "As", "As", "As", "As", "Ga", "Ga", "Ga", "Ga", "As", "As", "As", "As", "Al", "Al", "Al", "Al", "As", "As", "As", "As", "Na", "Ga", "Ga", "Ga", "Ga", "Na", "Na", "Na", "As", "Na", "As", "Na", "Na", "Na", "Na", "Na", "Na", "Na", "Na", "Na", "Na", "Na", "Na", "Na", "Na"], "cartesian_positions_angstrom": [[-1.325, 8.424, -12.094], [-4.213, 10.038, -12.609], [1.34, 3.661, -12.067], [-0.099, 5.948, -11.292], [-6.109, 8.008, -11.688], [2.106, 4.544, -9.417], [-6.039, 6.17, -10.176], [1.821, 1.88, -10.232], [-1.994, 7.627, -9.093], [-1.994, 3.999, -9.213], [-4.093, 10.021, -8.779], [0.033, 6.013, -8.447], [-4.14, 5.959, -8.603], [0.1, 2.098, -8.54], [-4.157, 8.002, -7.179], [-3.928, 12.072, -7.193], [0.103, 4.065, -7.012], [-0.032, 7.977, -6.997], [-2.104, 8.038, -5.685], [-6.043, 8.024, -5.663], [2.116, 4.008, -5.657], [-1.982, 4.018, -5.652], [-2.007, 6.022, -4.256], [-2.007, 10.037, -4.256], [2.007, 2.007, -4.256], [2.007, 6.022, -4.256], [0.0, 6.022, -2.844], [-4.015, 6.022, -2.844], [-4.015, 10.037, -2.844], [0.0, 2.007, -2.844], [0.0, 8.029, -1.422], [-4.015, 8.029, -1.422], [0.0, 0.0, -1.422], [0.0, 4.015, -1.422], [-2.007, 8.029, 0.0], [-6.022, 8.029, 0.0], [2.007, 4.015, 0.0], [-2.007, 4.015, 0.0], [-2.007, 6.022, 1.411], [-2.007, 10.037, 1.411], [2.007, 2.007, 1.411], [2.007, 6.022, 1.411], [0.0, 6.022, 2.822], [-4.015, 6.022, 2.822], [-4.015, 10.037, 2.822], [0.0, 2.007, 2.822], [0.0, 8.029, 4.245], [-4.015, 8.029, 4.245], [0.0, 0.0, 4.245], [0.0, 4.015, 4.245], [-2.009, 8.003, 5.645], [-6.023, 8.009, 5.685], [2.002, 4.02, 5.661], [-2.006, 4.032, 5.691], [1.999, 6.03, 7.075], [-6.028, 10.037, 7.063], [-2.016, 6.045, 7.114], [-2.017, 9.979, 7.067], [-4.054, 6.018, 8.52], [0.014, 5.988, 8.584], [-4.006, 10.056, 8.493], [-0.022, 2.069, 8.561], [2.097, 3.939, 9.51], [-3.28, 4.037, 9.927], [-7.124, 8.113, 9.826], [-4.584, 8.111, 10.03], [-0.663, 3.987, 10.201], [-2.009, 6.748, 10.397], [-2.218, 9.714, 10.917], [1.703, 5.869, 11.92], [-0.298, 8.098, 12.4], [1.501, 2.155, 12.209], [3.93, 3.78, 12.209], [-4.036, 7.204, 12.821], [-1.441, 5.026, 12.971], [-2.692, 9.98, 14.139], [3.04, 4.58, 14.759], [0.104, 7.55, 15.245], [-5.854, 9.269, 16.109], [-0.206, 3.916, 16.021], [-3.282, 6.854, 16.557], [2.174, 5.566, 18.265], [2.472, 8.969, 18.957], [-3.048, 10.392, 18.156], [0.316, 5.03, 21.518], [-4.632, 7.759, 20.614], [-6.769, 10.343, 19.577]]}}], "notes_on_the_results": {"notes": ["in cells 1, 2, 3 and 4 the two interfaces together are rich in the semiconductor's anions, as the search could choose among a face's endings and add atoms; a real contact with fewer to draw on could have another barrier", "in all of its cells the two crystals have mixed, so the interface isn't abrupt: the barrier there is that of the mixed layer found, and not of the contact's own crystal and face, and the interface energy includes the heat of that reaction, as far as this thin cell and short search let it go", "the search could add or remove atoms at the chemical potentials given, as if from a reservoir, and the interface energy includes what that gained; had the two crystals been their only source, with pure elements left over or the alloy's proportions shifted, the same cells would give −0.30 J/m², or less if those elements reacted in turn", "in cells 2 and 3 the thin contact has sheared, changed its structure or lost its order, as most atoms in its middle have left its crystal's sites, and the interface energy includes what that gained", "along (001) this ordered alloy is a stack of pure planes, and the search tried only three of each face's four endings, so which parent compound's layer meets the contact, and a surplus of up to a plane, may come from that limit or from only a slight preference"]}, "run_times": ["structure search with the learned potential PET-MAD, 8 runs (87 to 142 atoms): 306 to 702 s each on 16 vCPUs (AMD EPYC, Intel Xeon).", "r²SCAN relaxation in our DFT code, 4 runs (87 to 120 atoms): 50 to 115 s each on 16 vCPUs (AMD EPYC, Intel Xeon).", "r²SCAN single point in our DFT code (91 atoms): 236 s on 16 vCPUs (AMD EPYC).", "r²SCAN single point in our DFT code, 3 runs (87 to 120 atoms): 66 to 223 s each on 16 vCPUs (AMD EPYC, Intel Xeon)."]}